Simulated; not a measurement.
{"formula": "Pr2NiO4", "space_group": "P4_2/ncm", "property": "magnetic ground state among collinear orders", "method": {"name": "r²SCAN+U (U = 2.4 eV on Ni)", "program": "our DFT code", "known_error": "On oxides and halides with a U in our tests, it told rightly whether a magnet has a net moment or is an antiferromagnet in 158 of 184, missed measured ordered moments by 0.3 μB on average, and gave an order to 10 of 11 that really have none. Its competing phases and elements may have used any of our builds. Put on one zero, their energies agreed within 0.13 meV per atom in nine of ten, but about one magnetic run in fifty ended in another state."}, "notes": ["The moments are spins alone, and a site's is that within a sphere whose radius is about 0.4 of its atom's shortest bond.", "A label such as O3 counts that element's sites, in the structure's order.", "Pr is calculated as trivalent, with its 4f electrons held in the core, so their moment and levels are left out. Its PAW file is pslibrary's, regenerated with an added f projector that was set by agreement with VASP.", "Pr's filled 4f level can really lie above the anions' bands, and narrow the gap greatly.", "In our tests on oxides of divalent Mn or Ni, the gap in r²SCAN with a U was mostly too narrow, by up to 1.8 eV."], "caution": "Some of these results are doubtful; see the notes after them.", "structure": {"origin_choice": 2, "cell": {"a": 5.518, "c": 12.312}, "sites": [["Pr", "8i", 0.0125, 0.0125, 0.1361], ["Ni", "4c", 0, 0, 0.5], ["O", "4a", 0.75, 0.25, 0], ["O", "4e", 0.25, 0.25, 0.4781], ["O", "8i", 0.0426, 0.0426, 0.6776]], "relaxed_in": "r²SCAN+U (U = 2.4 eV on Ni)", "starting_structure": "a measured one from the Crystallography Open Database"}, "values": {"magnetic_order_without_4f_moments": "antiferromagnetic", "kind_of_order_is_decided_in_this_method": true, "net_moment_without_4f_moments_μB_per_formula_unit": 0.0, "site_moments_without_4f_moments_μB": {"Ni": [1.61, -1.61], "O3": [0.04, -0.04]}, "list_of_orders": [{"order": "the ground state's order (spins opposed in all of the Ni–Ni pairs at 3.92 Å, none at 5.54 Å and half at 6.74 Å)", "energy_meV_per_magnetic_atom": -118}, {"order": "spins opposed in half of the Ni–Ni pairs at 3.92 Å, all at 5.54 Å and half at 6.74 Å", "energy_meV_per_magnetic_atom": -68}, {"order": "spins opposed in half of the Ni–Ni pairs at 3.92 Å, half at 5.54 Å and 1/4 at 6.74 Å", "energy_meV_per_magnetic_atom": -64}, {"order": "spins opposed in half of the Ni–Ni pairs at 3.92 Å, half at 5.54 Å and half at 6.74 Å", "energy_meV_per_magnetic_atom": -64}, {"order": "parallel spins", "energy_meV_per_magnetic_atom": 0}]}, "measured": ["The measured ordered moment of its Pr atoms is about 1.28 μB, at a low temperature, by neutron diffraction, on a powder (Fernandezdiaz et al., Zeitschrift für Physik B Condensed Matter, 1991). The calculation holds the 4f electrons of Pr in the core, and so leaves out their moments. The order that was measured isn't listed here, so this moment says nothing for or against the calculated order."], "ground_state": {"method": "r²SCAN+U", "program": "our DFT code", "energy_above_hull_meV_per_atom": 10}, "notes_on_the_results": {"notes": ["By their coarse meshes of k-points, the list's energies can be several meV off.", "Spins are opposed in all of the Ni–Ni pairs at 3.90 Å and in none at 5.52 Å. The spins form alternating (100) layers, 2.8 Å apart. The pairs that O bridges at over 140° are Ni–O–Ni at 3.90 Å (164 to 180°), all opposed.", "This is the lowest state found from 11 collinear starts. The list's distances and energies, per Ni, are from rougher runs with fewer k-points, on the structure relaxed from parallel spins. With the two compared states relaxed and with the full k-points, this state lies 121 meV per Ni below parallel spins. The list leaves out further states, from −63 up."]}}